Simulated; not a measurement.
{"reaction": "Zr(OMe)3(OEt) → Zr(OMe)3 + OEt", "what": "Loss of OEt from ethoxotrimethoxozirconium as a radical, in the gas", "ligands": {"OMe": "methoxo", "OEt": "ethoxo"}, "about": "Each species is calculated as one uncharged molecule in vacuum, in its lowest form found, whatever its form in a real solid, liquid or vapour. Molecules are chosen to fill series, and some have never been made.", "series": ["Loss of OEt from M(OMe)3(OEt) as a radical, in the gas", "Loss of X from Zr(OMe)3X as a radical, in the gas", "Loss of OEt from Zr(OEt)Z3 as a radical, in the gas"], "method": {"program": "The DFT code, in Gaussian basis sets, with all electrons and scalar relativity (X2C).", "structures": "Shapes, conformers and spins were searched with the learned potential OrbMol-v2. The lowest few of each spin were then relaxed in PBE0-D3(BJ), which also gave the harmonic vibrations. That used x2c-TZVPPall on C and H, and the energies' basis on other atoms.", "energies": "Single points on those structures, each with a search for lower electronic states, in x2c-TZVPPall (quadruple zeta from K on) with added diffuse functions, and with no counterpoise correction. Open shells are unrestricted, and so is a singlet where that lowers it. Each species has the spin that is lowest in ωB97M-V, which is the main method. ωB97M(2) is a double hybrid. Its second-order term can fail badly for a partly filled d shell, above all in the first row.", "CCSD(T)": "On restricted Hartree–Fock orbitals, in x2c-TZVPPall, plus MP2's change on going to x2c-QZVPPall with added diffuse functions. Hf to Hg instead have cc-pwCVTZ-PP and cc-pwCVQZ-PP, with core potentials. The valence is correlated, with any shells just under it, and the rest is frozen. It isn't extrapolated to a complete basis.", "thermal_terms": "An ideal gas at 1 bar, of rigid rotors with PBE0-D3(BJ)'s unscaled harmonic vibrations. The entropy of modes under about 100 cm⁻¹ is damped by Grimme's formula. Only one conformer counts, so entropies and free energies of floppy molecules are rough. All the methods share these terms, and the spin–orbit shift.", "charges_and_bond_orders": "Intrinsic charges and spin populations come from the DFT code's own form of intrinsic atomic orbitals, and bond orders are Wiberg–Mayer indices in similar orbitals.", "spin_orbit_coupling": "Its shift is that of self-consistent two-component PBE0, in a triple-zeta basis with spin–orbit core potentials on heavy atoms. A light degenerate radical has its first-order lowering instead, and a free F, Cl or Br atom has its hydride's shift plus that lowering (an atom's from the DFT code's built-in PBE atom)."}, "check_against_measurements": "This reaction counts as unchecked, as the check had too few cases like it. On 30 measured transition metals' bond enthalpies (nearly all to F, Cl or methyl, and none of them to Zr or Hf), ωB97M-V is off by a mean of 18 kJ/mol (4.8%), and passes the marks that were set beforehand.", "check_of_the_search": "Of 139 random reactions that were searched again, with 2.5 times the effort and other random starts, 0 of 263 species and 2 of 32 saddles came out over 4 kJ/mol lower. The largest fall in a barrier was 41 kJ/mol (13%). The reaction enthalpies moved by a mean of 0.1 kJ/mol (0.04%). That leaves out 1 whose repeat hadn't ended.", "products_less_reactants": {"enthalpy_at_298_K_kJ_per_mol": {"ωB97M-V": 465.4, "PBE0-D3(BJ)": 447.7, "r²SCAN-D4": 443.1, "ωB97M(2)": 469.1, "CCSD(T)": 475.1}, "agreement": "The 5 values agree on its sign. They span 32 kJ/mol, or 7% of ωB97M-V's.", "its_parts_kJ_per_mol": {"ωB97M-V electronic energy": 479.2, "spin–orbit shift": -0.1, "PBE0-D3(BJ) zero-point energy": -14.6, "heating to 298 K": 0.8}, "PBE0-D3(BJ)_entropy_at_298_K_J_per_mol_K": 182, "ωB97M-V_Gibbs_energy_at_1_bar_kJ_per_mol": {"298 K": 411, "500 K": 370, "700 K": 329}, "D3(BJ)_dispersion's_part_of_PBE0's_value_kJ_per_mol": 9.6}, "the_broken_bond_in_PBE0-D3(BJ)": {"ligand": "OEt", "distances_Å": {"Zr–O": 1.925}, "bond_order": 0.95, "relaxed_force_constant_N_per_m": 373, "ligand's_intrinsic_charge_e": -0.4, "ligand's_Bader_charge_e": -0.66, "electronic_energy_to_part_the_unrelaxed_fragments_kJ_per_mol": 496, "their_relaxation_afterwards_kJ_per_mol": {"the rest": -30, "the ligand": -5}}, "ceilings_on_the_rate": {"method": "A rough ceiling, as no path was searched: the equilibrium constant, times the rate at which the two products would rejoin if every collision of hard spheres 5 Å across did so, and at most kT/h. A barrier to rejoining, a change of spin or the need to line up makes the real rate lower, perhaps by powers of ten. It's the forward rate alone, in the high-pressure limit, so a small molecule at a reactor's pressure can be far slower, and a surface far faster. The rates aren't checked against measurements, and an error of 10 kJ/mol changes one 8-fold at 300 °C. The methods share their entropies, whose error can be tenfold too, and isn't in the spread.", "200 °C": {"log10_of_the_rate_per_s": {"ωB97M-V": -31.7, "PBE0-D3(BJ)": -29.7, "r²SCAN-D4": -29.2, "ωB97M(2)": -32.1, "CCSD(T)": -32.8}, "spread_across_methods_in_powers_of_ten": 3.5, "in_ωB97M-V": {"set_by": "the products' parting", "ΔH_kJ_per_mol": 464, "log10_of_the_prefactor_of_exp(−ΔH/RT)_per_s": 19.6}}, "300 °C": {"log10_of_the_rate_per_s": {"ωB97M-V": -22.6, "PBE0-D3(BJ)": -21.0, "r²SCAN-D4": -20.6, "ωB97M(2)": -23.0, "CCSD(T)": -23.5}, "spread_across_methods_in_powers_of_ten": 2.9, "in_ωB97M-V": {"set_by": "the products' parting", "ΔH_kJ_per_mol": 463, "log10_of_the_prefactor_of_exp(−ΔH/RT)_per_s": 19.6}}, "400 °C": {"log10_of_the_rate_per_s": {"ωB97M-V": -16.2, "PBE0-D3(BJ)": -14.9, "r²SCAN-D4": -14.5, "ωB97M(2)": -16.5, "CCSD(T)": -17.0}, "spread_across_methods_in_powers_of_ten": 2.5, "in_ωB97M-V": {"set_by": "the products' parting", "ΔH_kJ_per_mol": 462, "log10_of_the_prefactor_of_exp(−ΔH/RT)_per_s": 19.6}}}, "species": [{"species": "Zr(OMe)3(OEt)", "name": "ethoxotrimethoxozirconium", "formula": "C5H14O4Zr", "spin": "singlet", "starts_relaxed": {"by the learned potential": 40, "by DFT, until clearly higher": 3}, "in_PBE0-D3(BJ)": {"bonds_to_the_centre": [{"ligand": "OMe", "count": 3, "distances_Å": {"Zr–O": 1.926}, "bond_order": 0.95, "relaxed_force_constant_N_per_m": 377, "ligand's_intrinsic_charge_e": -0.4}, {"ligand": "OEt", "count": 1, "distances_Å": {"Zr–O": 1.925}, "bond_order": 0.95, "relaxed_force_constant_N_per_m": 373, "ligand's_intrinsic_charge_e": -0.4}], "angles_degrees": {"O–Zr–O": [109, 110]}, "centre's_charge_e": {"intrinsic": 1.61, "Bader": 2.65}, "dipole_moment_D": 0.15, "highest_filled_level_eV": -7.48, "orbital_gap_eV": 7.21, "zero_point_energy_kJ_per_mol": 508.4, "entropy_at_298_K_J_per_mol_K": 568, "strongest_harmonic_infrared_bands_[cm⁻¹,km/mol]": [[521, 283], [1204, 706], [1214, 1422], [3001, 472], [3066, 242]], "atoms_Å": "Zr 0.000 0.000 0.000; C -1.554 -0.759 2.823; O -0.902 -0.450 1.641; H -0.881 -1.277 3.515; H -1.917 0.149 3.317; H -2.415 -1.410 2.634; C -1.432 -1.608 -2.515; O -0.829 -0.934 -1.465; H -1.598 -0.936 -3.364; H -0.805 -2.439 -2.856; H -2.401 -2.017 -2.211; C 3.195 -0.840 0.207; O 1.854 -0.507 0.120; H 3.820 0.059 0.233; H 3.504 -1.443 -0.655; H 3.395 -1.419 1.115; C -0.966 3.494 -1.883; C -0.240 3.255 -0.577; O -0.122 1.899 -0.296; H -1.973 3.073 -1.846; H -1.048 4.564 -2.087; H -0.431 3.025 -2.711; H 0.760 3.703 -0.619; H -0.777 3.748 0.243"}}, {"species": "Zr(OMe)3", "name": "trimethoxozirconium", "formula": "C3H9O3Zr", "spin": "doublet", "⟨S²⟩_in_ωB97M-V": 0.751, "starts_relaxed": {"by the learned potential": 32, "by DFT, until clearly higher": 1}, "in_PBE0-D3(BJ)": {"bonds_to_the_centre": [{"ligand": "OMe", "count": 3, "distances_Å": {"Zr–O": 1.922}, "bond_order": 0.99, "relaxed_force_constant_N_per_m": 376, "ligand's_intrinsic_charge_e": -0.39}], "angles_degrees": {"O–Zr–O": [120]}, "centre's_charge_e": {"intrinsic": 1.18, "Bader": 2.04}, "centre's_intrinsic_spin_population": 1.05, "dipole_moment_D": 0.02, "highest_filled_level_eV": -4.37, "orbital_gap_eV": 3.2, "zero_point_energy_kJ_per_mol": 324.6, "entropy_at_298_K_J_per_mol_K": 470, "strongest_harmonic_infrared_bands_[cm⁻¹,km/mol]": [[526, 232], [1181, 38], [1207, 1422], [3007, 354], [3076, 207]], "atoms_Å": "Zr 0.000 0.000 0.000; C -3.122 -0.926 0.592; O -1.811 -0.550 0.332; H -3.511 -0.404 1.472; H -3.182 -2.003 0.779; H -3.768 -0.691 -0.260; C 1.461 -0.836 -2.849; O 0.862 -0.477 -1.650; H 1.580 0.039 -3.496; H 0.855 -1.576 -3.383; H 2.452 -1.267 -2.674; C 1.647 1.797 2.238; O 0.945 1.039 1.312; H 1.871 1.204 3.130; H 1.061 2.669 2.547; H 2.593 2.152 1.817"}}, {"species": "OEt", "name": "ethoxyl radical", "formula": "C2H5O", "smiles": "CC[O]", "spin": "doublet", "⟨S²⟩_in_ωB97M-V": 0.754}], "run_times": ["search over shapes, conformers and spins, with the learned potential OrbMol-v2, 3 runs (8 to 24 atoms): 22 to 134 s each on 4 vCPUs (AMD EPYC).", "PBE0-D3(BJ) relaxations and vibrations, in the DFT code, 2 runs (16 to 24 atoms): 295 to 298 s each on 8 vCPUs (AMD EPYC).", "single points in four functionals, with PBE0's charges and bond orders, in the DFT code, 2 runs (16 to 24 atoms): 126 to 196 s each on 8 vCPUs (AMD EPYC).", "PBE0-D3(BJ) relaxations and vibrations, in the DFT code (8 atoms): 45 s on 4 vCPUs (AMD EPYC).", "single points in four functionals, with PBE0's charges and bond orders, in the DFT code (8 atoms): 31 s on 4 vCPUs (AMD EPYC).", "PBE0 single points without and with spin–orbit coupling, in the DFT code (24 atoms): 11 s on 8 vCPUs (AMD EPYC).", "CCSD(T) in a triple-zeta basis, and MP2 in a quadruple-zeta one, in the DFT code (24 atoms): 32 s on one H200.", "PBE0 single points without and with spin–orbit coupling, in the DFT code, 2 runs (8 to 16 atoms): 19 to 193 s each on 4 vCPUs (AMD EPYC).", "CCSD(T) in a triple-zeta basis, and MP2 in a quadruple-zeta one, in the DFT code, in which at least one calculation stopped for want of memory (16 atoms): 143 s on 16 vCPUs (AMD EPYC).", "CCSD(T) in a triple-zeta basis, and MP2 in a quadruple-zeta one, in the DFT code (16 atoms): 980 s on 32 vCPUs (AMD EPYC).", "CCSD(T) in a triple-zeta basis, and MP2 in a quadruple-zeta one, in the DFT code (8 atoms): 27 s on 8 vCPUs (AMD EPYC).", "PBE0-D3(BJ) single points of the two unrelaxed fragments, in the DFT code (16 atoms): 13 s on 8 vCPUs (AMD EPYC)."]}